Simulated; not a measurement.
{"formula": "WO3", "space_group": "P2_1/c", "property": "an insulator's quasiparticle gap, as photoemission measures it", "method": {"name": "G₀W₀, starting from the crystal as relaxed in r²SCAN", "program": "dft", "settings": {"start": "HSE06"}, "as_run": ["G₀W₀ from HSE06, by the DFT code, on the structure that r²SCAN relaxed in the DFT code, with the screening's full dependence on frequency and without spin–orbit coupling or phonons."], "by_quantity": ["band gap, least direct gap: G₀W₀ from HSE06"], "in_general": "One step of many-body perturbation theory corrects a starting functional's band edges for screened exchange and correlation. Excitons, phonons and spin–orbit coupling, which usually lower absorption edges, are left out. Started from r²SCAN it averaged 0.1 eV above 24 simple solids' measured gaps, and started from HSE06 0.3, scattering by 0.2. From r²SCAN, shallow filled d levels left gaps too narrow, by 1.4 eV in CuCl and 0.5 in ZnO, probably partly because our basis is incomplete. The DFT code calculates the quasiparticle levels. Our own scripts extrapolate them in plane waves and k-points, interpolate the corrections onto the crystal's denser bands, and for heavy atoms may estimate spin–orbit coupling from its effect in r²SCAN."}, "notes": ["G₀W₀ from HSE06, by the DFT code, on the structure that r²SCAN relaxed in the DFT code, with the screening's full dependence on frequency and without spin–orbit coupling or phonons."], "caution": "Some of these results are doubtful; see the notes after them.", "structure": {"cell": {"a": 7.341, "b": 7.554, "c": 10.603, "beta": 133.12}, "sites": [["W", "4e", 0.0331, 0.0301, 0.2807], ["W", "4e", 0.4688, 0.5255, 0.7168], ["O", "4e", 0.0229, 0.2406, 0.7353], ["O", "4e", 0.2134, 0.0106, 0.9951], ["O", "4e", 0.2238, 0.0355, 0.5055], ["O", "4e", 0.2787, 0.5339, 0.2787], ["O", "4e", 0.2801, 0.5336, 0.7807], ["O", "4e", 0.5026, 0.7405, 0.2206]], "relaxed_in": "r²SCAN", "starting_structure": "a measured one from the Crystallography Open Database"}, "values": {"band_gap_by_G₀W₀_from_HSE06_in_eV": 3.42, "least_direct_gap_by_G₀W₀_from_HSE06_in_eV": 3.42, "excess_of_the_least_direct_gap_over_the_band_gap_by_G₀W₀_from_HSE06_in_eV": 0}, "notes_on_the_results": {"notes": ["Band gap by G₀W₀: 3.42 eV, direct, at Γ. Other k-points, in another valley or along a flat band, lie so near an edge in energy that whether the gap is direct is too close to tell. Taken at face value, the valence band is 0.01 eV lower at the zone-boundary point k = (0, 0, 0.5) than at Γ, and the conduction band is 0.03 eV higher at the zone-boundary point k = (0, 0, 0.5) than at Γ. Here k is in the reciprocal axes of the conventional cell.", "In HSE06, G₀W₀'s two edge states lie 2.93 eV apart. With bare exact exchange in place of HSE06's exchange and correlation they would lie 11.3 eV apart, so screening takes back 7.9 eV. The quasiparticles' weights Z are 0.76 at the top and 0.82 at the bottom.", "Convergence: 16 k-points, with the screening and the empty bands cut off at 100 eV, give an unconverged 3.18 eV. Extrapolating the mesh, from 8 and 16 points, changes that by +0.01 eV. Extrapolating the basis, by runs with harder PAW files and cutoffs of up to 260 eV on a coarser mesh, from r²SCAN, and by a remainder that is fitted to higher cutoffs in small cells, changes it by +0.23 eV. The numerical error is about ±0.07 eV, mostly from the basis.", "Spin–orbit coupling narrows r²SCAN's gap by 0.08 eV."], "on_the_method": {"caveats": ["The numerical error is about ±0.07 eV, mostly from the basis."], "uncertainty_of_the_calculation": {"band gap": "0.07 eV"}}}, "run_times": {"this_calculation": ["G₀W₀@HSE06 quasiparticle energies with their ground state (32 atoms, 2×2×2 k-mesh, 1,103 bands, 100 eV screening cutoff): 2.5 min on 16 vCPUs (Intel Xeon).", "G₀W₀@HSE06 quasiparticle energies with their ground state (32 atoms, 16 k-points, 1,103 bands, 100 eV screening cutoff): 1.8 min on 60 vCPUs (Intel Xeon).", "G₀W₀@r²SCAN quasiparticle energies with their ground state, 2 runs (32 atoms, 2 k-points): 23 s (1,103 bands, 100 eV screening cutoff) and 85 s (1,233 bands, 105 eV screening cutoff) on 4 vCPUs (AMD EPYC).", "G₀W₀@r²SCAN quasiparticle energies with their ground state (32 atoms, 2 k-points, 2,250 bands, 165 eV screening cutoff): 57 s on 16 vCPUs (AMD EPYC).", "G₀W₀@r²SCAN quasiparticle energies with their ground state (32 atoms, 2 k-points, 4,270 bands, 260 eV screening cutoff): 2.6 min on 60 vCPUs (Intel Xeon).", "r²SCAN+SOC single point with band energies (32 atoms, 3×3×3 k-mesh, with a search for the band edges over many further k-points): 31 s on 16 vCPUs (Intel Xeon).", "Together these used 5.5 vCPU-hours."]}}